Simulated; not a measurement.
{"formula": "CoGe", "space_group": "Pnma", "property": "orbital make-up of the electronic states", "method": {"name": "r²SCAN, with Löwdin's projections of the states", "program": "our DFT code", "known_error": "In our tests on 61 crystals, our DFT code and VASP agreed within 0.05 eV on a centre and 1 point on a share nine times in ten, but another choice of orbitals often changes a share by 10 to 60% of itself, and typically moves a centre by 0.1 eV, or by 0.3 for an early metal's d and 0.7 for a metal's p."}, "notes": ["Our DFT code projects the states on free atoms' orbitals, made orthogonal by Löwdin's method, and our own script averages over energy, so counts and shares are approximate.", "A shell's centre is the mean energy of the middle 80% of its filled states, over all its element's atoms, and its marks are the means around their 10% and 90% points. Its count includes its share of the bonds, so a formally empty shell has one too.", "Energies are from the valence-band top, and states are counted down to −12 eV, or −17 for Ge 4s and Ge 4p. A shell may have gaps between its marks, so its centre is a mean and needn't be a level. Weight in a distant band can pull a mark far out, and the centre too.", "The shares of the highest filled and the lowest empty state are means over any states that are degenerate with them. Those within 0.3 eV can differ, since a flatter band nearby can outweigh that state.", "The rest of the states lies in shells that aren't named, such as most elements' outer s, or in no orbital, as between the atoms. Most metals' empty p shells aren't projected on, so their neighbours' counts and shares take in part of that weight.", "The remaining notes are on the crystal's structure and ground state.", "r²SCAN can choose the wrong magnetic order, or give one to a crystal that really has none."], "caution": "The crystal's structure or ground state is in some doubt; see the notes after the results.", "structure": {"cell": {"a": 5.471, "b": 3.121, "c": 6.116}, "sites": [["Co", "4c", 0.0026, 0.25, 0.1984], ["Ge", "4c", 0.1947, 0.25, 0.5659]], "relaxed_in": "r²SCAN", "starting_structure": "a calculated one from the Alexandria database"}, "values": {"filled_shells": {"Co 3d": {"electrons_per_atom": 7.9, "centre_eV": -2.2, "lower_mark_eV": -4.1, "upper_mark_eV": -0.9}, "Ge 4s": {"electrons_per_atom": 1.5, "centre_eV": -9.13, "lower_mark_eV": -12.0, "upper_mark_eV": -4.3}, "Ge 4p": {"electrons_per_atom": 2.9, "centre_eV": -4.02, "lower_mark_eV": -8.5, "upper_mark_eV": -1.4}}, "shares_within_0.3_eV_of_the_valence_band_top_percent": {"Co 3d": 68, "Ge 4p": 25, "Ge 4s": 2, "the rest": 5}, "shares_within_0.3_eV_of_the_conduction_band_bottom_percent": {"Co 3d": 84, "Ge 4p": 10, "Ge 4s": 4, "the rest": 2}, "shares_of_the_highest_filled_state_percent": {"Co 3d": 61, "Ge 4p": 33, "Ge 4s": 1, "the rest": 6}, "shares_of_the_lowest_empty_state_percent": {"Co 3d": 84, "Ge 4p": 10, "Ge 4s": 4, "the rest": 2}}, "ground_state": {"method": "r²SCAN", "program": "our DFT code", "energy_above_hull_meV_per_atom": 0, "magnetic_order": "antiferromagnetic"}, "notes_on_the_results": {"notes": ["The remaining notes are on the crystal's structure and ground state.", "Calculated moments can open a gap as narrow as this crystal's in one that is really a metal, as r²SCAN's do in TaSe₂, though a real gap may also be wider."]}, "run_times": {"this_property": ["Our DFT code, r²SCAN single point with density of states (8 atoms, 270 k-points, 1,620-point k-mesh for the density of states, spin-polarised): 53 s on 16 vCPUs (AMD EPYC)."]}}